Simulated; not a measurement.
{"formula": "Cs2LiVSe4", "space_group": "Fddd", "property": "refractive index and optical absorption", "method": {"name": "r²SCAN+rVV10 by independent particles, moved to HSE06's gap, without excitons, local fields, phonons or spin–orbit coupling", "program": "dft", "known_error": "In our tests on 54 crystals with direct gaps over 1.2 eV, it missed the refractive index measured below the gap by 3% on average, while Abbe numbers were about a quarter too high, and absorption near the edge was often only half the measured."}, "notes": ["The onsets share the error of HSE06's gap. We have no test on such crystals, and in our tests on other compounds of early transition metals HSE06 was usually wider than the measured gap, mostly an edge of absorption, by 0.4 to 1.0 eV.", "The remaining notes are on the crystal's structure and ground state.", "The gap in r²SCAN+rVV10 is typically 20 to 30% too narrow, by our tests."], "caution": "Some of these results are doubtful; see the notes after them.", "structure": {"origin_choice": 2, "cell": {"a": 6.015, "b": 13.894, "c": 24.967}, "sites": [["Cs", "16g", 0.125, 0.125, 0.3014], ["Li", "8a", 0.125, 0.125, 0.125], ["V", "8b", 0.125, 0.125, 0.625], ["Se", "32h", 0.0963, 0.2804, 0.8229]], "relaxed_in": "r²SCAN+rVV10", "starting_structure": "a calculated one from the Alexandria database"}, "values": {"refractive_index_at_long_wavelengths": 2.27, "electronic_permittivity": 5.14, "refractive_index_at_589_nm": 2.74, "refractive_index_at_589_nm_by_polarisation": {"along a": 2.98, "along b": 2.67, "along c": 2.55}, "birefringence_at_long_wavelengths": 0.064, "birefringence_at_589_nm": 0.428, "abbe_number": null, "onset_of_direct_absorption_at_1_per_μm_eV": 2.11, "onset_above_band_gap_eV": 0.09, "onset_of_direct_absorption_at_10_per_μm_eV": 2.39, "direct_absorption_at_589_nm_per_μm": 0.64, "efficiency_of_an_ideal_solar_cell_0.5_μm_thick_by_direct_absorption_percent": 19.2}, "ground_state": {"method": "r²SCAN+rVV10", "program": "dft", "energy_above_hull_meV_per_atom": 0, "magnetic_order": "none"}, "notes_on_the_results": {"notes": ["Every transition is moved up by 0.68 eV, which makes the least direct gap 2.03 eV, as in HSE06. That is also its band gap.", "The transition across r²SCAN+rVV10's least direct gap, at Γ, is forbidden or nearly so: its Kane energy 2|p|²/m is under 0.01 eV. The first transition at that point whose mean Kane energy is 1 eV or more lies 1.46 eV higher.", "Some polarisation reaches 1 per μm at 2.10 eV, and at 2.41 eV all of them do, a spread of 0.31 eV. By axis, it is first reached at 2.10 eV along a, 2.29 eV along b and 2.41 eV along c.", "Up to 9 eV, the mean ε₂, smoothed by 0.1 eV, has 5 peaks, of which the lowest in energy and the most prominent are 4.4 at 2.9 eV, 4.5 at 3.6 eV, 5.4 at 5.0 eV and 4.9 at 6.0 eV.", "Light of 589 nm lies above the direct gap, so the index there is the real part of a complex one, which we haven't tested and which can change fast with the wavelength. The mean index rises by 0.1014 from 656 to 486 nm, for an Abbe number of 17.2, which doesn't count, since the crystal absorbs at or near those wavelengths.", "Sunlight (AM1.5G) offers 14.0 mA/cm² above the band gap of 2.03 eV, of which a film 500 nm thick on a mirror, with no reflection at its front, absorbs 12.1. With only the radiative loss of a perfect absorber with that gap, a film's efficiency would be 19.2%."]}, "run_times": {"this_property": ["HSE06 single point with band energies (16 atoms, 40 k-points, bands at 2 k-points): 33 s on 32 vCPUs (Intel Xeon).", "r²SCAN+rVV10 single point with independent-particle optics (16 atoms, 40 k-points, 198 bands, k·p interpolation between the k-points): 2.7 min on 4 vCPUs (Intel Xeon).", "r²SCAN+rVV10 single point with independent-particle optics (16 atoms, 40 k-points, 1 k-point for the optics, 37 empty bands): 1.7 min on 4 vCPUs (Intel Xeon).", "Together these used 35 vCPU-minutes."]}}